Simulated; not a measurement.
{"formula": "Sr6PdP2N", "space_group": "P2_1/c", "property": "magnetic ground state among collinear orders", "method": {"name": "r²SCAN+rVV10", "program": "dft", "known_error": "On insulators without a U in our tests, it told rightly whether a magnet has a net moment or is an antiferromagnet in 124 of 135, missed measured ordered moments by 0.4 μB on average, and gave an order to 9 of 22 that really have none. Its competing phases and elements may have used any of our builds. Put on one zero, their energies agreed within 0.13 meV per atom in nine of ten, but about one magnetic run in fifty ended in another state."}, "notes": ["The moments are spins alone, and a site's is that within a sphere whose radius is about 0.4 of its atom's shortest bond.", "A label such as Sr1 counts that element's sites, in the structure's order."], "caution": "Some of these results are doubtful; see the notes after them.", "values": {"magnetic_order": "antiferromagnetic", "kind_of_order_is_decided_in_this_method": true, "net_moment_μB_per_formula_unit": 0.0, "site_moments_μB": {"Sr1": [0.01, -0.01], "Sr2": [0.02, -0.02], "Sr3": [0.01, -0.01], "Pd": [0.02, -0.02], "P": [0.01, -0.01]}, "list_of_orders": [{"order": "spins opposed in half of the N–Sr2 pairs at 2.68 Å, all of the Pd–Sr2 pairs at 2.97 Å, all of the Pd–Sr3 pairs at 2.99 Å, half of the P–Sr2 pairs at 3.13 Å and all of the Sr2–Sr2 pairs at 5.36 Å", "energy_meV_per_magnetic_atom": -5.2}, {"order": "spins opposed in all of the Pd–Sr2 pairs at 2.97 Å, all of the Pd–Sr3 pairs at 2.99 Å, none of the Sr3–Sr3 pairs at 5.17 Å and none of the Sr2–Sr2 pairs at 5.36 Å", "energy_meV_per_magnetic_atom": -4.1}, {"order": "the ground state's order (spins opposed in all of the Pd–Sr2 pairs at 2.97 Å and all of the Sr2–Sr2 pairs at 5.36 Å)", "energy_meV_per_magnetic_atom": -2.5}, {"order": "spins opposed in all of the Pd–Sr2 pairs at 2.97 Å, all of the Pd–Sr3 pairs at 2.99 Å, all of the P–Sr2 pairs at 3.13 Å, all of the Sr3–Sr3 pairs at 5.17 Å and all of the Sr2–Sr2 pairs at 5.36 Å", "energy_meV_per_magnetic_atom": -1.1}, {"order": "parallel spins", "energy_meV_per_magnetic_atom": 0}]}, "structure": {"cell": {"a": 7.138, "b": 7.839, "c": 12.368, "beta": 123.81}, "sites": [["Sr", "4e", 0.1381, 0.1709, 0.4353], ["Sr", "4e", 0.2659, 0.7076, 0.4306], ["Sr", "4e", 0.4079, 0.0555, 0.2693], ["Pd", "2a", 0, 0, 0], ["P", "4e", 0.2097, 0.0925, 0.7477], ["N", "2d", 0.5, 0, 0.5]], "relaxed_in": "r²SCAN+rVV10", "starting_structure": "a calculated one from the Alexandria database"}, "ground_state": {"method": "r²SCAN+rVV10", "program": "dft", "energy_above_hull_meV_per_atom": 91}, "notes_on_the_results": {"notes": ["By their coarse meshes of k-points, the list's energies can be several meV off.", "Spins are opposed in all of the Pd–Pd pairs at 7.14 Å and in none at 7.32 Å. Each spin is spread over several atoms or lies between them. The spin density's absolute value adds up to 0.95 μB per formula unit, and the moments within atomic spheres, without their signs, to 0.11. The state that counts as parallel spins has a net moment of 1.00 μB per formula unit.", "This is the lowest state found from 25 collinear starts. The list's distances and energies, per Pd, are from rougher runs with fewer k-points, on the structure relaxed from parallel spins. With the full k-points, and relaxed only where that promised a gain, this state lies 3.8 meV per Pd below parallel spins. Relaxing this order promised next to no gain, so its structure is the one to which the parallel start relaxed. Most of the moment lies outside the spheres of the atoms that count as magnetic, so these energies aren't couplings between those atoms' spins. The list leaves out the starts that lost their opposed spins, or that were compared only on other k-points, and some higher states. With the full k-points, the start that is lowest in the list ends 1.2 meV per Pd above this order, before either is relaxed. On the structure relaxed from parallel spins, this order lies 3.8 meV per Pd below them with the full k-points, and 3.8 below them with a finer mesh."]}}